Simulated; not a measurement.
{"formula": "SrRhSn2", "space_group": "Cmcm", "property": "electric field gradients and quadrupole couplings", "method": {"name": "r²SCAN", "program": "dft", "known_error": "In our tests on 74 crystals, 83 quadrupole couplings of various elements lay typically 10% from the measured ones, and within 25% four times in five, though small ones can be far off."}, "notes": ["The gradients are for atoms at rest. Vzz is the tensor's principal value of largest size. A coupling is the size of eQVzz/h, for the isotope's tabulated quadrupole moment Q (Stone, IAEA, INDC(NDS)-0833, 2021).", "Spin–orbit coupling is left out, which can move the gradients at and beside Sn. In our tests it moved some heavy elements' by next to nothing, and Bi's in Bi₂Se₃ by over half."], "caution": "Some of these results are doubtful; see the notes after them.", "values": {"sites": {"Sr": {"Vzz_1e21_V_per_m2": -5.39, "asymmetry": 0.78, "Vzz_axis": "along b (towards a neighbouring Rh)", "isotope": "87Sr", "quadrupole_coupling_size_MHz": 39.7, "highest_NQR_line_MHz": 6.29}, "Rh": {"Vzz_1e21_V_per_m2": -3.72, "asymmetry": 0.0}, "Sn": {"Vzz_1e21_V_per_m2": 12.8, "asymmetry": 0.34}}}, "structure": {"cell": {"a": 4.385, "b": 11.728, "c": 7.618}, "sites": [["Sr", "4c", 0, 0.058, 0.25], ["Rh", "4c", 0, 0.7856, 0.25], ["Sn", "8f", 0, 0.3422, 0.0507]], "relaxed_in": "r²SCAN", "starting_structure": "a calculated one from the Alexandria database"}, "ground_state": {"method": "r²SCAN", "program": "dft", "energy_above_hull_meV_per_atom": 0, "magnetic_order": "none"}, "notes_on_the_results": {"notes": ["At Rh and Sn, a coarser mesh of k-points may change the gradient by up to a quarter, or by 0.04 × 10²¹ V/m² where it is small."]}, "run_times": {"this_property": ["r²SCAN single point with electric field gradients, 2 runs (8 atoms): 11 s (960 k-points) and 25 s (2,058 k-points) on 16 vCPUs (AMD EPYC)."]}}